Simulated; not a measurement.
{"formula": "Li2PrCoH8", "space_group": "P-3m1", "property": "band gap", "method": {"name": "HSE06, without phonons or spin–orbit coupling", "program": "our DFT code", "known_error": "In our tests on eight compounds of Cr, Fe, Co or Ni without moments, HSE06's gap was always wider than the measured one, by 0.5 to 2.3 eV, about as much as it lay above plain r²SCAN's."}, "notes": ["If this gap lies between the filled and the empty d levels of Co, HSE06 may overstate it, since in pyrite it sets such levels over 1 eV farther apart than GW does (Zhang and Jiang, 2021, Front. Chem. 9, 747972).", "Real 4f levels can lie within the gap, and absorb light below it.", "The remaining notes are on the crystal's structure and ground state.", "Pr is calculated as trivalent, with its 4f electrons held in the core, so their moment and levels are left out. Its PAW file is pslibrary's, regenerated with an added f projector that was set by agreement with VASP."], "structure": {"cell": {"a": 4.372, "c": 6.057}, "sites": [["Li", "2d", "1/3", "2/3", 0.3926], ["Pr", "1a", 0, 0, 0], ["Co", "1b", 0, 0, 0.5], ["H", "2d", "1/3", "2/3", 0.0583], ["H", "6i", 0.1618, 0.8382, 0.6475]], "relaxed_in": "r²SCAN", "starting_structure": "a calculated one from the Alexandria database"}, "values": {"band_gap_eV": 2.15, "gap_type": "indirect", "valence_top_at": "Γ", "conduction_bottom_at": "M", "least_direct_gap_eV": 2.85, "least_direct_gap_at": "Γ"}, "ground_state": {"method": "r²SCAN", "program": "our DFT code", "energy_above_hull_meV_per_atom": 0, "band_gap_eV": 1.49, "magnetic_order_without_4f_moments": "none"}, "run_times": {"this_property": ["Our DFT code, HSE06 single point (12 atoms, 144 k-points): 12 s on 16 vCPUs (AMD EPYC)."]}}